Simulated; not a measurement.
{"formula": "Ge", "space_group": "Fd-3m", "property": "point defect", "of": {"defect": "Cd on Ge's site"}, "method": {"name": "DD-RSH-CAM supercell at one k-point, with the atoms relaxed from where r²SCAN left them after a search in PBEsol, and corrected for its size, with r²SCAN's changes of energy in a larger supercell of 128 atoms", "program": "VASP 6.6.1, with our DFT code for the band gap and the permittivities, our DFT code for the step to the valence-band top, and pydefect 0.10.1 for the correction", "known_error": "This sort of defect wasn't checked systematically, but donors' levels deeper than 0.1 eV were 0.4 eV from measured ones on average, and anion vacancies' 0.2 eV; those tests had no larger supercell and no relaxation in the hybrid. This method failed a later check on impurities in Ge, which was that check's only host with a gap under 1 eV. It missed 3 of 7 measured levels, and we allowed at most a fifth. With each missed one put at a band edge, it was off by 30% of the gap on average, and a guess of mid-gap by 38%. That leaves out 23 more, which it hadn't settled or hadn't been run for. Any check of this hybrid's levels against measurement, here or in the notes, used r²SCAN's step from the supercell's highest filled level to the valence-band top. None was repeated with the hybrid's own step, which is used here. That step is calculated in our DFT code, and is taken to be the same in VASP."}, "notes": ["Charges from 0 to −2 were calculated, in a supercell of 54 atoms whose images lie 12.0 Å apart. There, at one mean-value k-point, away from Γ, VASP relaxed nine defect structures with PBEsol, and then, with r²SCAN, the best at each charge that the defect held. A relaxation stops, often at its first step in the second functional, once it is predicted to gain under 4 meV more in the first or 8 meV in the second, and that gain is counted. One that runs out of steps may have up to 50 meV left. The size correction (after Kumagai and Oba) uses a static permittivity of 17.5. Across a direct gap of only 0.37 eV that permittivity may be too large, and so the correction too small.", "Only the nearest neighbours are listed, so longer bonds may be left out."], "caution": "Some of these results are doubtful; see the notes after them.", "values": {"host_band_gap_eV": 0.69, "stable_charges": [0, -1, -2], "further_charges_may_be_stable": true, "transition_levels": [{"charges": "0/-1", "above_valence_band_eV": null, "below_conduction_band_eV": null}, {"charges": "-1/-2", "above_valence_band_eV": null, "below_conduction_band_eV": null}]}, "structure": {"origin_choice": 2, "cell": {"a": 5.673}, "sites": [["Ge", "8a", 0.125, 0.125, 0.125]], "relaxed_in": "r²SCAN", "starting_structure": "a measured one from the Crystallography Open Database"}, "ground_state": {"method": "r²SCAN", "program": "our DFT code", "energy_above_hull_meV_per_atom": 0, "magnetic_order": "none"}, "notes_on_the_results": {"notes": ["VASP then relaxed the perfect cell and three of the defect's structures in DD-RSH-CAM, on the same lattice. The perfect cell's atoms hardly moved. The valence-band top is the perfect cell's highest level, moved by DD-RSH-CAM's own step from its k-point to the true top, and the gap of 0.7 eV is DD-RSH-CAM's by our DFT code. The step from the perfect cell's highest filled level to the valence-band top is 0.26 eV, by two DD-RSH-CAM runs in our DFT code on r²SCAN's structures: the perfect supercell at its one k-point, and the crystal's own cell on a k-mesh. Having only one k-point shifts that level, usually downwards through the exact exchange, and counting the step from it cancels that error. DD-RSH-CAM's share of exact exchange falls from 100% at short range to 6% at long range, which is the inverse of the crystal's electronic permittivity, and is half way between at 0.4 Å.", "A carrier is widely spread in the hybrid. In so small a cell its exchange with itself and the size correction then make its level too deep, so that isn't settled. In our tests such acceptors came out 0.15 to 0.35 eV deeper than measured.", "With r²SCAN, VASP also relaxed the states that are stable or nearly so in a larger supercell, of 128 atoms whose images lie 16.0 Å apart, and corrected them likewise. That changed their energies by +0.11 eV at 0, +0.02 eV at −1 and −0.11 eV at −2. DD-RSH-CAM wasn't run in that cell, and its energies at those charges are given the same changes. A still larger cell might move a level by up to as much again, either way.", "As the Fermi level rises through the gap, the defect's charge goes from 0 to −1, then −2. (0/−1) isn't settled, and came out 0.30 eV above the valence-band top and 0.39 eV below the conduction-band bottom. (−1/−2) isn't settled, and came out 0.52 eV above the valence-band top and 0.17 eV below the conduction-band bottom. No positive state was found to be stable in the gap.", "Counting from the valence-band top, the study from r²SCAN's energies, in HSE06's gap of 0.8 eV, has (0/−1) at 0.19 eV; (−1/−2) at 0.39 eV. That puts (0/−1) 0.57 eV and (−1/−2) 0.37 eV below HSE06's conduction-band bottom.", "At a charge of −2, it has 4 Ge at 2.50 Å, where Ge had 4 Ge at 2.46 Å. At a charge of −1, with one unpaired electron and 54% of the atoms' spin on three Ge and one Cd, it has 4 Ge at 2.50 to 2.57 Å, where Ge had 4 Ge at 2.46 Å. At a charge of 0, it has 4 Ge at 2.50 to 2.62 Å, where Ge had 4 Ge at 2.46 Å.", "The defect's own relaxation in DD-RSH-CAM gained 0.02 eV at 0, 0.01 eV at −1 and 0.00 eV at −2. At a charge of 0 a carrier has a wide orbital, which in so small a cell gains up to 0.10 eV too much by exchange with itself, so it may be bound that much less.", "The following capture's numbers are only for information, and aren't settled, since its level isn't. At a charge of 0 the defect can capture an electron from the conduction-band bottom, which frees 0.39 eV. The atoms then move, by 1.2 amu^½ Å in mass-weighted distance, and give 0.09 eV to phonons, so the emission peaks at 0.30 eV. By the forces that set off that motion, the phonons' mean energy is 29 meV, and so the Huang–Rhys factor is 3.1. That makes the band 0.12 eV wide at half its height in the cold, and 0.17 eV at 300 K. The two states' parabolas cross 0.25 eV up, which is the classical barrier to capture without light. Any error in DD-RSH-CAM's gap passes into these energies.", "No run was made at a positive charge, since the search stops where PBEsol shows no level of the defect's own for more holes, so such a state isn't ruled out. That near the conduction-band bottom, and at so high a charge, (−1/−2) may not lie in the gap at all, given the error of the correction for the cell's size.", "The functionals r²SCAN, HSE06 and DD-RSH-CAM agree that this defect can turn negative (an acceptor level), and that it is stable at a charge of 0, −1 and −2. A level counts here however deep it is, and needn't dope the crystal. Further charges may be stable in each. No level has a value in two of them. These results aren't independent: each hybrid starts from r²SCAN's structures and spins and tries no other charge, and r²SCAN takes HSE06's band edges.", "The remaining notes are on the crystal's structure and ground state.", "In r²SCAN, a gap as narrow as this crystal's is often half the real one, or less."]}, "run_times": {"this_property": ["Our DFT code, r²SCAN DFPT permittivity and Born charges with their ground state (2 atoms, 9×9×9 k-mesh, further k-points of its own for the field's response): 17 s on 4 vCPUs (Intel Xeon).", "Our DFT code, RPA@r²SCAN dielectric matrix at one q-point with its ground state (2 atoms, 2×2×2 k-mesh, 410 empty bands, 150 eV screening cutoff): 4 s on 4 vCPUs (Intel Xeon).", "Our DFT code, DD-RSH-CAM single point (2 atoms, 7×7×7 k-mesh): 5 s on 16 vCPUs (AMD EPYC).", "Our DFT code, DD-RSH-CAM's screened stand-in single point with band energies (2 atoms, 7×7×7 k-mesh, bands at 3 k-points): 13 s on 16 vCPUs (AMD EPYC).", "Our DFT code, r²SCAN single point (2 atoms, 6×6×6 k-mesh): 4 s on 4 vCPUs (Intel Xeon).", "Our DFT code, HSE06 single point with band energies (2 atoms, 7×7×7 k-mesh, bands at 3 k-points): 10 s on 16 vCPUs (AMD EPYC).", "Our DFT code, r²SCAN single point with band energies (2 atoms, 7×7×7 k-mesh, bands at 4 k-points): 5 s on 4 vCPUs (Intel Xeon).", "Our DFT code, r²SCAN DFPT Γ-point phonons, permittivity and Born charges with their ground state (2 atoms, 9×9×9 k-mesh, further k-points of its own for the field's response): 20 s on 4 vCPUs (Intel Xeon).", "pydefect, finite-size charge corrections, 13 runs: 2 s each on 4 vCPUs, summing to 26 s.", "Our DFT code, DD-RSH-CAM single point of the perfect supercell for the step to the valence-band top (54 atoms, 1 k-point): 64 s on 16 vCPUs (Intel Xeon).", "Our DFT code, DD-RSH-CAM single point with band edges for the step to the valence-band top (2 atoms, 576 k-points): 32 s on 16 vCPUs (Intel Xeon).", "Its runs, timed or not, include those on the perfect crystal, and the semilocal search for the defect's structures."]}}